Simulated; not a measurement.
{"formula": "BaSn2P2", "space_group": "R-3m", "property": "band gap", "method": {"name": "HSE06, without phonons or spin–orbit coupling, but for the values that name the coupling", "program": "dft"}, "notes": ["The change that spin–orbit coupling makes to the gap is from HSE06 made self-consistent with it.", "Coordinates of k are in the reciprocal axes of the conventional cell."], "caution": "Some of these results are doubtful; see the notes after them.", "values": {"band_gap_eV": 0.17, "gap_type": "indirect, but nearly direct", "valence_top_at": "Γ", "conduction_bottom_at": "zone-boundary point k = (0.5, 0, 0.5)", "least_direct_gap_eV": 0.19, "least_direct_gap_at": "Γ", "band_gap_with_spin_orbit_eV": 0.15, "gap_type_with_spin_orbit": "direct, or nearly so", "least_direct_gap_with_spin_orbit_eV": 0.15}, "structure": {"cell": {"a": 4.172, "c": 27.227}, "sites": [["Ba", "3a", 0, 0, 0], ["Sn", "6c", 0, 0, 0.209], ["P", "6c", 0, 0, 0.4107]], "relaxed_in": "r²SCAN+rVV10", "starting_structure": "a calculated one from the Alexandria database"}, "ground_state": {"method": "r²SCAN+rVV10", "program": "dft", "energy_above_hull_meV_per_atom": 6, "band_gap_eV": 0.0, "band_gap_with_spin_orbit_eV": 0.0, "magnetic_order": "none"}, "notes_on_the_results": {"notes": ["In so narrow a gap the coupling may have inverted the bands, which this calculation doesn't check.", "The remaining notes are on the crystal's structure and ground state.", "An estimate puts this formula's other structure higher. It rests on a stored DFT result in the DFT code's r²SCAN, shifted by a fit to the scale of the DFT code's r²SCAN+rVV10. Only the shift depends on a structure that a learned potential relaxed.", "The ground state's bands, in r²SCAN+rVV10, touch or overlap only slightly, and that functional can close a real gap."], "on_the_method": {"known_error": "In our tests on 27 semiconductors to which it gave under 1 eV, HSE06 missed the measured gap by 0.2 eV on average."}}, "run_times": {"this_property": ["HSE06 single point with band energies, 3 runs (5 atoms, 121 k-points, bands at 3 k-points): 14 to 21 s each on 16 vCPUs, summing to 51 s.", "HSE06+SOC single point with band energies, 3 runs (5 atoms, 121 k-points): from 70 s (bands at 1 k-point) to 83 s (bands at 3 k-points) on 16 vCPUs (AMD EPYC), summing to 3.8 min.", "Together these used 74 vCPU-minutes."]}}